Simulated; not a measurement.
{"formula": "CsUO2(SeO3)Cl", "space_group": "P2_1/c", "property": "Bader charges", "method": {"name": "r²SCAN, with Bader's analysis of the density", "program": "our DFT code", "known_error": "In our tests on over 100 crystals, our DFT code's and VASP's mean charges of an element differed by 0.01 e in the median, and by about 0.3 e at most, in perchlorates, where our DFT code's match a calculation with all the electrons."}, "notes": ["Sites are numbered by element in the order of the structure's list, and are given only where an element's atoms differ by 0.05 e or more.", "A Bader charge is not an oxidation state: in a salt it's usually smaller, and in an alloy it also counts how the atoms share the space.", "Our own script averages the atoms' charges, and gives any maximum of the density on a bond between two like atoms of a non-metal or metalloid to those atoms.", "The values leave out spin–orbit coupling.", "The remaining notes are on the crystal's structure and ground state.", "Where empty 5f levels set the gap, that in r²SCAN can be far narrower than a hybrid functional's, and we haven't tested it against measurement.", "With spin–orbit coupling a gap in r²SCAN is usually too narrow, so it needn't be nearer the real one than the gap without."], "caution": "The crystal's structure or ground state is in some doubt; see the notes after the results.", "structure": {"cell": {"a": 6.58, "b": 11.068, "c": 12.471, "beta": 119.07}, "sites": [["Cs", "4e", 0.0838, 0.003, 0.3147], ["U", "4e", 0.4105, 0.1659, 0.0537], ["Se", "4e", 0.1889, 0.6634, 0.5326], ["Cl", "4e", 0.3633, 0.1069, 0.617], ["O", "4e", 0.0887, 0.1327, 0.0787], ["O", "4e", 0.211, 0.1989, 0.8959], ["O", "4e", 0.2817, 0.7337, 0.966], ["O", "4e", 0.3354, 0.5453, 0.5096], ["O", "4e", 0.3945, 0.6331, 0.2892]], "relaxed_in": "r²SCAN", "starting_structure": "a measured one from the Crystallography Open Database"}, "values": {"mean_charges_e": {"Cs": 0.91, "U": 3.03, "Se": 2.08, "Cl": -0.7, "O": -1.07}, "charges_of_unlike_sites_e": {"O1": -1.13, "O2": -0.96, "O3": -1.13, "O4": -1.17, "O5": -0.93}, "mean_basin_volumes_Å3": {"Cs": 38.3, "U": 14.9, "Se": 18.0, "Cl": 35.6, "O": 17.3}}, "ground_state": {"method": "r²SCAN", "program": "our DFT code", "energy_above_hull_meV_per_atom": 0, "magnetic_order": "none"}, "notes_on_the_results": {"notes": ["The basins leave out 3% of the cell, where the density is under 0.001 electrons per bohr³.", "The remaining notes are on the crystal's structure and ground state.", "The ground state's band edges weren't searched for again with spin–orbit coupling, so its gap with that may be too wide."]}, "run_times": {"this_property": ["Our DFT code, r²SCAN single point with Bader charges (36 atoms, 54 k-points): 31 s on 16 vCPUs (AMD EPYC)."]}}